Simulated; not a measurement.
{"formula": "Cs2PtCl6", "space_group": "Fm-3m", "property": "Seebeck coefficient against doping and temperature", "of": {"carriers": "holes"}, "method": {"name": "Boltzmann equation at a constant relaxation time, on r²SCAN's bands with spin–orbit coupling and without rVV10", "program": "The DFT code and BoltzTraP2 26.3.1", "known_error": "In our only tests with gaps over 1 eV in r²SCAN, on three oxides and TiCoSb, whose gaps reach 2.2 eV, it fell short of all 14 measured coefficients, typically by a third."}, "notes": ["BoltzTraP2 interpolated the bands from 32 k-points that symmetry leaves distinct, and misses further points near the edges by about 1 meV.", "Each mass is that of one parabolic band with as many holes and the same conductivity or Seebeck coefficient.", "While one sign of carrier conducts, the coefficient depends on how the relaxation time changes with energy, and not on its length. The second set of values has scattering in proportion to the density of states, which in doped crystals missed measurements by more, nearly always falling short, and sometimes had the wrong sign.", "The highest power factor is sought among the dopings of 10¹⁷ to 10²¹ per cm³ that give the coefficient the carriers' own sign, and leave the Fermi level within 0.5 eV of the gap.", "Doping only moves the Fermi level in the static crystal's bands, which is crude at 10²¹ per cm³. Phonon drag and polarons are left out, and whether the crystal can be so doped or so heated isn't calculated.", "The remaining notes are on the crystal's structure and ground state.", "In our tests on compounds of Rh, Ir, Pd, Pt or Au with oxygen or a halogen, the gap in r²SCAN+rVV10 was typically 30 to 50% narrower than HSE06's, which may itself be too wide.", "With spin–orbit coupling a gap in r²SCAN+rVV10 is usually too narrow, so it needn't be nearer the real one than the gap without."], "caution": "Some of these results are doubtful; see the notes after them.", "values": {"net_doping_per_cm3": [1e+18, 1e+19, 1e+20, 1e+21], "seebeck_coefficient_microvolt_per_K": {"300 K": [741, 543, 344, 144], "600 K": [766, 567, 368, 162], "900 K": [780, 582, 382, 178]}, "seebeck_coefficient_with_scattering_by_density_of_states_microvolt_per_K": {"300 K": [708, 510, 313, 128], "600 K": [764, 566, 367, 167], "900 K": [783, 585, 386, 183]}, "conductivity_over_relaxation_time_1e18_per_ohm_m_s": {"300 K": [0.0035, 0.035, 0.35, 3.0], "600 K": [0.0021, 0.021, 0.21, 1.8], "900 K": [0.0015, 0.015, 0.15, 1.3]}, "fermi_level_below_the_valence_band_top_eV": {"300 K": [-0.17, -0.11, -0.05, 0.01], "600 K": [-0.39, -0.28, -0.16, -0.03], "900 K": [-0.62, -0.44, -0.26, -0.07]}, "conductivity_mass_in_electron_masses": {"300 K": [8.0, 8.0, 8.1, 9.4], "600 K": [13, 13, 14, 15], "900 K": [19, 19, 19, 21]}, "seebeck_mass_in_electron_masses": {"300 K": [6.8, 6.8, 6.7, 5.8], "600 K": [4.1, 4.1, 4.1, 3.4], "900 K": [3.1, 3.1, 3.0, 2.6]}, "highest_power_factor_over_relaxation_time_1e10_W_per_m_K2_s": {"300 K": 6.9, "600 K": 5.1, "900 K": 4.3}, "doping_at_that_power_factor_per_cm3": {"300 K": 6e+20, "600 K": 7e+20, "900 K": 8e+20}, "seebeck_coefficient_at_that_power_factor_microvolt_per_K": {"300 K": 192, "600 K": 201, "900 K": 202}, "gap_of_these_bands_eV": 2.04}, "structure": {"cell": {"a": 10.134}, "sites": [["Cs", "8c", 0.25, 0.25, 0.25], ["Pt", "4a", 0, 0, 0], ["Cl", "24e", 0.2307, 0, 0]], "relaxed_in": "r²SCAN+rVV10", "starting_structure": "a measured one from the Crystallography Open Database"}, "ground_state": {"method": "r²SCAN+rVV10", "program": "dft", "energy_above_hull_meV_per_atom": 0, "magnetic_order": "none"}, "notes_on_the_results": {"notes": ["The holes are so heavy that they may hop rather than move in bands, which the calculation assumes.", "The bands have a gap of 2.04 eV, against a gap of 2.19 eV without spin–orbit coupling.", "Within 0.3 eV of their top, the valence bands have maxima at X (3 valleys). Valleys with a barrier of under 15 meV between them count as one."]}, "run_times": {"this_property": ["r²SCAN single point, 2 runs (9 atoms): 5 s (4×4×4 k-mesh) and 8 s (6×6×6 k-mesh) on 4 vCPUs (AMD EPYC).", "r²SCAN single point with band energies, 2 runs (9 atoms, 4×4×4 k-mesh): 4 s (bands at 3 k-points) and 10 s (bands at 20 k-points) on 4 vCPUs (AMD EPYC).", "r²SCAN+SOC single point with band energies, 2 runs (9 atoms, 4×4×4 k-mesh): 9 s (bands at 16 k-points) and 12 s (bands at 36 k-points) on 16 vCPUs (AMD EPYC).", "BoltzTraP2, band interpolation and Boltzmann transport (9 atoms, 12 bands, 32 irreducible k-points): 6 s on 4 vCPUs (Intel Xeon).", "BoltzTraP2, band interpolation and search for valleys (9 atoms, 12 bands, 32 irreducible k-points): 2 s on 4 vCPUs (Intel Xeon).", "Together these used 7.9 vCPU-minutes."]}}